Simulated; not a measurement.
{"formula": "KCrGeSe3", "space_group": "P2_1/m", "property": "magnetic ground state among collinear orders", "method": {"name": "r²SCAN+rVV10", "program": "dft", "known_error": "On insulators without a U in our tests, it told rightly whether a magnet has a net moment or is an antiferromagnet in 124 of 135, missed measured ordered moments by 0.4 μB on average, and gave an order to 9 of 22 that really have none. Its competing phases and elements may have used any of our builds. Put on one zero, their energies agreed within 0.13 meV per atom in nine of ten, but about one magnetic run in fifty ended in another state."}, "notes": ["The moments are spins alone, and a site's is that within a sphere whose radius is about 0.4 of its atom's shortest bond.", "A label such as Se1 counts that element's sites, in the structure's order.", "Without a U, the gap in r²SCAN+rVV10 of a compound with moments on an open d shell can be several times too narrow."], "caution": "Some of these results are doubtful; see the notes after them.", "values": {"magnetic_order": "ferromagnetic", "kind_of_order_is_decided_in_this_method": false, "net_moment_μB_per_formula_unit": 3.0, "magnetisation_T": 0.23, "site_moments_μB": {"Cr": 2.92, "Se1": -0.05, "Se2": -0.12}, "list_of_orders": [{"order": "parallel spins", "energy_meV_per_magnetic_atom": 0}, {"order": "spins opposed in none of the Cr–Cr pairs at 3.66 Å, none at 7.80 Å and all at 8.05 Å", "energy_meV_per_magnetic_atom": 0.4}, {"order": "spins opposed in none of the Cr–Cr pairs at 3.66 Å, all at 7.80 Å and all at 8.05 Å", "energy_meV_per_magnetic_atom": 3.7}, {"order": "spins opposed in none of the Cr–Cr pairs at 3.66 Å, all at 7.80 Å and none at 8.05 Å", "energy_meV_per_magnetic_atom": 4.0}, {"order": "spins opposed in all of the Cr–Cr pairs at 3.66 Å, none at 7.80 Å and all at 8.05 Å", "energy_meV_per_magnetic_atom": 32}]}, "structure": {"cell": {"a": 8.277, "b": 3.777, "c": 10.232, "beta": 110.53}, "sites": [["K", "2e", 0.2185, 0.25, 0.2608], ["Cr", "2e", 0.6294, 0.25, 0.1543], ["Ge", "2e", 0.1291, 0.25, 0.5541], ["Se", "2e", 0.1411, 0.25, 0.7951], ["Se", "2e", 0.5905, 0.25, 0.9008], ["Se", "2e", 0.6509, 0.25, 0.4155]], "relaxed_in": "r²SCAN+rVV10", "starting_structure": "a calculated one from the Open Quantum Materials Database"}, "ground_state": {"method": "r²SCAN+rVV10", "program": "dft", "energy_above_hull_meV_per_atom": 16}, "notes_on_the_results": {"notes": ["By their coarse meshes of k-points, the list's energies can be several meV off.", "The magnetic order is undecided, since the lowest states are too close to rank with confidence. One of them has opposed spins and no net moment, and the values are for another.", "This is the lowest state found from 11 collinear starts. The list's distances and energies, per Cr, are from rougher runs with fewer k-points, on the structure relaxed from parallel spins. With the full k-points, and relaxed only where that promised a gain, the best other state lies 0.4 meV per Cr higher. The gap depends on the order: in r²SCAN+rVV10 and on the same k-points, another state, with opposed spins and no net moment, has a gap that is 0.07 eV wider. In the rougher runs, an opposed order at +3.7 meV per Cr has a gap in r²SCAN+rVV10 that is 0.24 eV wider than parallel spins'. The list leaves out further states, from +19.0 up."]}}